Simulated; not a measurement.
{"formula": "Rb2MgH4", "space_group": "Pnma", "property": "refractive index and optical absorption", "method": {"name": "r²SCAN by independent particles, moved to HSE06's gap, without excitons, local fields, phonons or spin–orbit coupling", "program": "dft", "known_error": "In our tests on 54 crystals with direct gaps over 1.2 eV, it missed the refractive index measured below the gap by 3% on average, while Abbe numbers were about a quarter too high, and absorption near the edge was often only half the measured."}, "notes": ["Coordinates of k are in the reciprocal axes of the conventional cell.", "The remaining notes are on the crystal's structure and ground state.", "The gap in r²SCAN is typically 20 to 30% too narrow, by our tests."], "values": {"refractive_index_at_long_wavelengths": 1.62, "electronic_permittivity": 2.62, "refractive_index_at_589_nm": 1.66, "refractive_index_at_589_nm_by_polarisation": {"along a": 1.66, "along b": 1.65, "along c": 1.65}, "birefringence_at_long_wavelengths": 0.004, "birefringence_at_589_nm": 0.003, "abbe_number": 23, "onset_of_direct_absorption_at_1_per_μm_eV": 5.15, "onset_above_band_gap_eV": 0.18, "onset_of_direct_absorption_at_10_per_μm_eV": 5.39, "direct_absorption_at_589_nm_per_μm": 0, "efficiency_of_an_ideal_solar_cell_0.5_μm_thick_by_direct_absorption_percent": 0.0}, "structure": {"cell": {"a": 8.136, "b": 6.319, "c": 11.138}, "sites": [["Rb", "4c", 0.009, 0.25, 0.1979], ["Rb", "4c", 0.3462, 0.25, 0.9151], ["Mg", "4c", 0.2762, 0.25, 0.5794], ["H", "4c", 0.188, 0.25, 0.4259], ["H", "4c", 0.5013, 0.25, 0.5801], ["H", "8d", 0.1935, 0.0126, 0.6534]], "relaxed_in": "r²SCAN", "starting_structure": "a calculated one from the Materials Project"}, "ground_state": {"method": "r²SCAN", "program": "dft", "energy_above_hull_meV_per_atom": 27, "magnetic_order": "none"}, "notes_on_the_results": {"notes": ["Every transition is moved up by 0.55 eV, which makes the least direct gap 5.01 eV, as in HSE06. The band gap in HSE06 is 4.97 eV, and without phonons nothing is absorbed between the two.", "The transition across r²SCAN's least direct gap, at a point near k = (0, 0.29, 0), is forbidden or nearly so: its Kane energy 2|p|²/m is under 0.01 eV. The first transition at that point whose mean Kane energy is 1 eV or more lies 0.30 eV higher.", "Some polarisation reaches 1 per μm at 5.11 eV, and at 5.27 eV all of them do, a spread of 0.16 eV. By axis, it is first reached at 5.27 eV along a, 5.13 eV along b and 5.11 eV along c.", "Up to 12 eV, the mean ε₂, smoothed, has peaks of 4.0 at 6.0 eV and 4.1 at 6.6 eV.", "The onsets share the error of HSE06's gap. In our tests on crystals other than halides to which it gave 4 to 6 eV, HSE06 missed 14 measured band gaps by 0.4 eV on average, nearly always too narrow, and 28 edges of absorption by as much, either way.", "The remaining notes are on the crystal's structure and ground state.", "The crystal lies 27 meV per atom above another structure of this formula, one built by analogy in space group I4/mmm."]}, "run_times": {"this_property": ["HSE06 single point with band energies (28 atoms, 12 k-points, bands at 9 k-points): 30 s on 16 vCPUs (AMD EPYC).", "r²SCAN single point with independent-particle optics, 2 runs (28 atoms, 36 k-points): 28 s (1 k-point for the optics, 58 empty bands) and 7.2 min (109 empty bands) on 4 vCPUs (AMD EPYC).", "Together these used 39 vCPU-minutes."]}}